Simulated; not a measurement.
{"formula": "YCuF5", "space_group": "C2/c", "property": "electric field gradients and quadrupole couplings", "method": {"name": "r²SCAN+U (U = 3 eV on Cu)", "program": "dft", "known_error": "In our tests on 74 crystals, none a known magnet or with a U, 83 quadrupole couplings lay typically 10% from the measured ones, but small ones can be far off, and in four salts with nearly degenerate d orbitals Fe's Mössbauer splittings were mostly 1.6 to 3 times too large."}, "notes": ["The gradients are for atoms at rest. Vzz is the tensor's principal value of largest size. A coupling is the size of eQVzz/h, for the isotope's tabulated quadrupole moment Q (Stone, IAEA, INDC(NDS)-0833, 2021). A site's number counts its element's sites in the structure's order.", "The gradients are those of the magnetic state, whose order, uneven filling of the orbitals or slight distortion can give a site a gradient or an asymmetry that the structure's symmetry forbids. Where it makes a site's atoms differ, the largest is given. An NQR line leaves out the hyperfine field of that order, which would split it.", "The remaining notes are on the crystal's structure and ground state.", "In our tests on five chlorides and bromides, the gap in r²SCAN with a U was up to 1.5 eV too narrow. We have tested no fluoride, whose gap may be several eV too narrow.", "r²SCAN+U can choose the wrong magnetic order, or give one to a crystal that really has none."], "caution": "Some of these results are doubtful; see the notes after them.", "structure": {"cell": {"a": 8.737, "b": 6.935, "c": 7.274, "beta": 113.56}, "sites": [["Y", "4e", 0, 0.4416, 0.25], ["Cu", "4a", 0, 0, 0], ["F", "4e", 0, 0.1131, 0.25], ["F", "8f", 0.0147, 0.3224, 0.9639], ["F", "8f", 0.2314, 0.0358, 0.6237]], "relaxed_in": "r²SCAN+U (U = 3 eV on Cu)", "starting_structure": "a calculated one from the Alexandria database"}, "values": {"sites": {"Y": {"Vzz_1e21_V_per_m2": 1.89, "asymmetry": 0.81}, "Cu": {"Vzz_1e21_V_per_m2": -21.8, "asymmetry": 0.79, "Vzz_axis": "at 89° to its shortest bond (to F)", "isotope": "63Cu", "quadrupole_coupling_size_MHz": 116, "highest_NQR_line_MHz": 63.7}, "F1": {"Vzz_1e21_V_per_m2": -7.88, "asymmetry": 0.76}, "F2": {"Vzz_1e21_V_per_m2": -3.32, "asymmetry": 0.34}, "F3": {"Vzz_1e21_V_per_m2": 10.2, "asymmetry": 0.02}}}, "ground_state": {"method": "r²SCAN+U", "program": "dft", "energy_above_hull_meV_per_atom": 57, "magnetic_order": "antiferromagnetic"}, "notes_on_the_results": {"notes": ["By Löwdin's projections, Cu's d orbitals hold 9.13 electrons, and dxy + dx²−y² − (dxz + dyz)/2 − dz² is −0.73, with z along the axis of Vzz. These counts move charge from anions to cations, so they compare only between sites with like neighbours, and to about 0.03 electron. A positive imbalance makes Vzz more positive, but uneven p orbitals, which aren't counted, often outweigh it.", "Where the asymmetry is near 1, Vzz's sign and axis say little.", "The remaining notes are on the crystal's structure and ground state.", "The electrons with a U may settle in several states, and this is the lowest that a search found in this cell."]}, "run_times": {"this_property": ["r²SCAN+U single point with electric field gradients (14 atoms, 243 k-points, spin-polarised): 50 s on 16 vCPUs (AMD EPYC).", "r²SCAN+U single point (14 atoms, 243 k-points, spin-polarised): 44 s on 16 vCPUs (AMD EPYC).", "Together these used 25 vCPU-minutes."]}}